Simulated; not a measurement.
{"property": "charge levels of a point defect", "host": "zinc-blende GaP", "formula": "GaP", "space_group": "F-43m", "defect": "Mg on a site of Ga", "symbol": "Mg_Ga", "method": "The defects' values and the gaps are calculated by DFT, and not measured. The main ones are the hybrid HSE06's, with r²SCAN's beside them where those were obtained. The program is the DFT code, a plane-wave PAW code, at 420 eV, with one mean-value k-point in each supercell. In every functional the cell is held at r²SCAN's lattice, and the host's sites and the distances between them are r²SCAN's. At each charge r²SCAN relaxed many starts in the small cell (sites, bonds made or broken, spins and random moves), and the best of those in the main cell. HSE06 then relaxed the best few at the charges that might be stable, with further starts where a carrier might settle on one atom. In the main cell the lowest states' energies add r²SCAN's change from that k-point to a 2×2×2 mesh. Charged cells have Kumagai and Oba's correction (Phys. Rev. B 89, 195205), by our own code, with the static permittivity. Band edges are the perfect crystal's in the same functional, a hybrid's from a coarse mesh plus r²SCAN's change to a fine one, and they aren't shifted to the measured gap. As a check of the size, r²SCAN's lowest structures were relaxed again in the large cell. There is no spin–orbit coupling, dispersion term or vibrational energy. Each run's spin is collinear and fixed. Open shells with no net spin were tried only on dangling bonds in a covalent crystal, or where some moments had turned over by themselves. Holes on separate anions were mostly tried only with parallel spins, so their net spin is undecided.", "known_error": "Against 60 measured levels of pairs, most of them in Si and none a deep one in an oxide, this method's HSE06 missed by 0.09 eV on average and by at most 0.42, so close levels or spins may be in the wrong order, and 14 of the 60 came out metastable or at or beyond a band's edge. Against 18 measured binding energies HSE06 missed by 0.21 eV on average and by at most 0.74, nearly always binding too strongly. Other functionals' values weren't checked against measurements. Levels in wide-gap oxides and nitrides are probably less sure, since they move with the share of exact exchange. The large cell moved about 95% of r²SCAN's levels and bindings by 0.09 eV or less, though it tends to move a layered host's further. Searching 61 defects again, with three times the random moves, found a lower state in HSE06 for 5 of them, by 0.2 to 0.5 eV, and at 7 of 183 stable charges.", "definitions": "Each charge has the lowest sites, shape and spin that were found for it, so a level may join states on unlike sites. Levels are thermodynamic. Stable charges, structures and unlabelled values are HSE06's. A level at or just beyond an edge is of a localised state, and may lie inside the real gap, above all where HSE06's is too narrow. Another functional's values are for the same charges, from its own valence band, and may lie outside its own gap. They're left out where no such state was obtained in it, or its lowest isn't counted. A state isn't counted if a carrier has over 30% of its weight spread on the far half of the atoms, so shallow, hydrogen-like levels are missing, and such a donor or acceptor shows as charged across the gap. Nor is one in which the host breaks down at an extreme charge, by joining its anions with more holes than the parts bring or by further atoms leaving their sites, though most that have a milder charge's shape do count, as do most pairs with v_O at +2. Such states weren't searched in full. A state's energy is its cell's less the perfect cell's, with its electrons exchanged at the valence band's top and no reservoir for its atoms. Its nearest atoms are in Å from its middle. An atom's moment is the spin in its share of the cell, which can be a neighbour's dangling bond's. A small v is a vacancy.", "notes_with_values_in_HSE06_unless_they_name_another_method": [], "band_gap_eV": {"HSE06": 2.24, "r2SCAN": 1.84}, "stable_charges_in_HSE06": [-1], "charge_transition_levels": [], "states": [{"method": "HSE06, with r²SCAN's change to the finer mesh in its energy", "charge": -1, "stable_for_fermi_levels_eV": [0.0, 2.24], "net_spin_μB": 0, "structure": "One Mg lies on a 4-fold site of Ga, with 4 P at 2.46 Å.", "energy_eV": {"HSE06": 1860.664}, "of_which_Kumagai_Oba_correction_eV": 0.12, "nearest_atoms": ["Mg 0.00 0.00 0.00", "P 1.42 1.42 1.42", "P 1.42 -1.42 -1.42", "P -1.42 1.42 -1.42", "P -1.42 -1.42 1.42"]}], "search": {"charges_tried": [-3, -2, -1, 0, 1], "r2SCAN_relaxations_in_the_small_cell": 196, "r2SCAN_relaxations_in_the_main_cell": 7, "HSE06_relaxations": 1}, "host_crystal": {"lattice": "relaxed in r²SCAN", "primitive_cell_Å": ["2.7255 -2.7255 0.0000", "-2.7255 0.0000 -2.7255", "2.7255 2.7255 0.0000"], "atoms_Å": ["Ga 0.0000 0.0000 0.0000", "P 1.3628 -1.3628 -1.3627"], "static_permittivity_in_r2SCAN_xx_yy_zz": [11.4, 11.4, 11.4], "supercells": {"small": {"atoms": 64, "nearest_image_Å": 10.9}, "main": {"atoms": 216, "nearest_image_Å": 16.4, "matrix": [[-3, -6, -3], [-3, 0, 3], [-3, 0, -3]], "k_point": [0.23, -0.23, -0.25]}, "large": {"atoms": 512, "nearest_image_Å": 21.8}}}, "run_times": ["search of many r²SCAN relaxations, four at a time, in the small cell, 5 runs (64 atoms): 259 to 1,180 s each on 16 vCPUs (AMD EPYC).", "r²SCAN relaxation, in the main cell, 8 runs: 4 to 7 s each on one H100.", "HSE06 band edges, in the primitive cell (2 atoms): 6 s on 32 vCPUs (AMD EPYC).", "r²SCAN band edges, in the primitive cell, 2 runs (2 atoms): 5 to 24 s each on 32 vCPUs (AMD EPYC).", "HSE06 relaxation, in the main cell, 2 runs: 10 to 12 s each on one H100.", "r²SCAN single point, in the main cell on 2×2×2 k-points, 3 runs: 7 s each on one H100.", "r²SCAN single point, in the main cell: 4 s on one H100.", "r²SCAN relaxation, in the large cell, 2 runs: 11 to 14 s each on one H100."]}